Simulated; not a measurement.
{"formula": "CuReO3F2", "space_group": "P2_1/m", "property": "electric field gradients and quadrupole couplings", "method": {"name": "r²SCAN", "program": "dft", "known_error": "In our tests on 74 crystals, 83 quadrupole couplings of various elements lay typically 10% from the measured ones, and within 25% four times in five, though small ones can be far off."}, "notes": ["The gradients are for atoms at rest. Vzz is the tensor's principal value of largest size. A coupling is the size of eQVzz/h, for the isotope's tabulated quadrupole moment Q (Stone, IAEA, INDC(NDS)-0833, 2021). A site's number counts its element's sites in the structure's order. The gradients are calculated with harder PAW data than usual, which can change the gradients at elements other than Re by about a tenth.", "Spin–orbit coupling is left out, which can move the gradients at and beside Re. In our tests it moved some heavy elements' by next to nothing, and Bi's in Bi₂Se₃ by over half.", "The remaining notes are on the crystal's structure and ground state.", "r²SCAN binds monovalent Cu in oxides too weakly against divalent Cu and the metal, by about 0.1 eV for each Cu atom in our test against measurement. So it makes Cu₂O unstable against CuO and Cu, though the real one is stable.", "r²SCAN puts Cu's and Ag's filled d levels too high, so such a compound's gap is typically 0.8 to 1.5 eV too narrow, and can close."], "caution": "Some of these results are doubtful; see the notes after them.", "values": {"sites": {"Cu": {"Vzz_1e21_V_per_m2": -4.42, "asymmetry": 0.18, "isotope": "63Cu", "quadrupole_coupling_size_MHz": 23.5, "highest_NQR_line_MHz": 11.8}, "Re": {"Vzz_1e21_V_per_m2": 14.5, "asymmetry": 0.59, "Vzz_axis": "at 81° to its shortest bond (to O)", "isotope": "187Re", "quadrupole_coupling_size_MHz": 682, "highest_NQR_line_MHz": 193}, "O1": {"Vzz_1e21_V_per_m2": 6.33, "asymmetry": 0.22, "isotope": "17O", "quadrupole_coupling_size_MHz": 3.92, "highest_NQR_line_MHz": 1.16}, "O2": {"Vzz_1e21_V_per_m2": 3.5, "asymmetry": 0.87, "isotope": "17O", "quadrupole_coupling_size_MHz": 2.17, "highest_NQR_line_MHz": 0.586}, "F": {"Vzz_1e21_V_per_m2": 9.58, "asymmetry": 0.64}}}, "structure": {"cell": {"a": 3.784, "b": 9.726, "c": 5.293, "beta": 111.16}, "sites": [["Cu", "2a", 0, 0, 0], ["Re", "2e", 0.3112, 0.25, 0.5211], ["O", "2e", 0.8012, 0.25, 0.5692], ["O", "4f", 0.1561, 0.1126, 0.2982], ["F", "4f", 0.4251, 0.1204, 0.8301]], "relaxed_in": "r²SCAN", "starting_structure": "a calculated one, made by putting other elements into a structure from the Materials Project or the Crystallography Open Database and relaxing it with the learned potential PET-OMat"}, "ground_state": {"method": "r²SCAN", "program": "dft", "energy_above_hull_meV_per_atom": 35, "magnetic_order": "none"}, "notes_on_the_results": {"notes": ["By Löwdin's projections, Re's d orbitals hold 4.49 electrons, and dxy + dx²−y² − (dxz + dyz)/2 − dz² is +0.02, with z along the axis of Vzz. These counts move charge from anions to cations, so they compare only between sites with like neighbours, and to about 0.03 electron. A positive imbalance makes Vzz more positive, but uneven p orbitals, which aren't counted, often outweigh it.", "Where the asymmetry is near 1, Vzz's sign and axis say little."]}, "run_times": {"this_property": ["r²SCAN single point with electric field gradients (14 atoms, 216 k-points, 800 eV cutoff): 98 s on 4 vCPUs (Intel Xeon).", "r²SCAN single point (14 atoms, 216 k-points): 54 s on 4 vCPUs (Intel Xeon).", "Together these used 10 vCPU-minutes."]}}